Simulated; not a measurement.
{"formula": "Pt2CoAl", "space_group": "I4/mmm", "property": "orbital make-up of the electronic states", "method": {"name": "r²SCAN, with Löwdin's projections of the states", "program": "our DFT code", "known_error": "In our tests on 61 crystals, our DFT code and VASP agreed within 0.05 eV on a centre and 1 point on a share nine times in ten, but another choice of orbitals often changes a share by 10 to 60% of itself, and typically moves a centre by 0.1 eV, or by 0.3 for an early metal's d and 0.7 for a metal's p."}, "notes": ["Our DFT code projects the states on free atoms' orbitals, made orthogonal by Löwdin's method, and our own script averages over energy, so counts and shares are approximate.", "A shell's centre is the mean energy of the middle 80% of its filled states, over all its element's atoms, and its marks are the means around their 10% and 90% points. Its count includes its share of the bonds, so a formally empty shell has one too.", "Energies are from the Fermi level, and states are counted down to −12 eV, or −17 for Al 3p. A shell may have gaps between its marks, so its centre is a mean and needn't be a level. Weight in a distant band can pull a mark far out, and the centre too.", "Densities of states are of both spins, and are converged to about 5%, except beside narrow peaks and in dips. Those at the Fermi level are averaged over about 0.1 eV, so beside a steep edge they take in its tail.", "The rest of the states lies in shells that aren't named, such as most elements' outer s, or in no orbital, as between the atoms. Most metals' empty p shells aren't projected on, so their neighbours' counts and shares take in part of that weight.", "These states are calculated without spin–orbit coupling, which would split Pt 5d.", "The remaining notes are on the crystal's structure and ground state.", "r²SCAN puts the magnetic metals Cr, Fe and Co too low in energy beside many of their compounds, so one that has been made can seem unstable, most of all where that element is among its competing phases.", "r²SCAN can give a metal moments that are too large, or that the real one lacks, and can choose the wrong order."], "values": {"filled_shells": {"Pt 5d": {"electrons_per_atom": 9.0, "centre_eV": -4.02, "lower_mark_eV": -6.3, "upper_mark_eV": -1.7}, "Co 3d": {"electrons_per_atom": 7.7, "centre_eV": -2.37, "lower_mark_eV": -5.0, "upper_mark_eV": -0.7}, "Al 3p": {"electrons_per_atom": 2.4, "centre_eV": -4.63, "lower_mark_eV": -7.8, "upper_mark_eV": -1.0}}, "states_at_the_fermi_level_per_eV_per_atom": 0.25, "mean_states_per_eV_per_atom_in_ranges_from_the_fermi_level": {"−1.5 to 0 eV": 0.75, "−0.3 to 0 eV": 0.36, "0 to 0.3 eV": 0.19, "0 to 1.5 eV": 0.51}, "shares_at_the_fermi_level_percent": {"Co 3d": 35, "Pt 5d": 28, "Al 3p": 17, "the rest": 19}, "states_at_the_fermi_level_per_eV_per_atom_of_its_element": {"Pt 5d": 0.14, "Co 3d": 0.35, "Al 3p": 0.17}}, "structure": {"cell": {"a": 3.922, "c": 7.172}, "sites": [["Pt", "4d", 0, 0.5, 0.25], ["Co", "2a", 0, 0, 0], ["Al", "2b", 0, 0, 0.5]], "relaxed_in": "r²SCAN", "starting_structure": "a calculated one from the Alexandria database"}, "ground_state": {"method": "r²SCAN", "program": "our DFT code", "energy_above_hull_meV_per_atom": 7, "magnetic_order": "ferromagnetic"}, "notes_on_the_results": {"notes": ["Within 1.5 eV of the Fermi level the density of states, per eV and atom and averaged over about 0.1 eV, is highest (1.26) at −0.85 eV. Within 1.5 eV of the Fermi level it is lowest (0.18) at +0.25 eV."]}, "run_times": {"this_property": ["Our DFT code, r²SCAN single point with density of states (4 atoms, 10×10×10 k-mesh, 19×19×19 k-mesh for the density of states, spin-polarised): 19 s on 16 vCPUs (AMD EPYC)."]}}